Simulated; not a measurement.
{"formula": "Ni9InSb2", "space_group": "P4/mmm", "property": "optical response and colour of a metal", "method": {"name": "r²SCAN", "program": "dft", "known_error": "In our tests on 21 metals, its reflectance near 633 nm missed the measured one by 4 percentage points in the median, but by 19 to 28 in copper, TiN and AuAl₂, and in an earlier test by 38 in VN."}, "notes": ["The spectrum is that of independent particles, without local fields or spin–orbit coupling. The free electrons' damping isn't calculated, but taken as 0.1 eV. The transitions between bands are smeared by 0.1 eV, and their lifetimes, which would smooth peaks and dips, are left out.", "A reflectance is a flat surface's at normal incidence, and the colour is that of its mirror reflection in daylight. They and ε are means over polarisations. The film is free-standing and has that mean ε, and the sunlight is AM1.5G. The sphere is far smaller than the wavelength, and a value for a range is a mean over photon energy.", "The lowest plasmon is taken as the first energy at which ε₁ rises through zero with an ε₂ under 2, or under 5 if that zero is sharp. The strongest peak of energy loss can lie far higher. Over 8 eV ε₁ often grazes zero, so the plasmon can be many eV wide, and another zero could have counted. Its energy hasn't been tested against measurement."], "values": {"unscreened_plasma_energy_of_free_electrons_eV": 2.45, "least_unscreened_plasma_energy_over_polarisations_eV": 2.09, "polarisation_of_plasmon_and_onset": "across c", "lowest_plasmon_eV": 16.43, "interband_onset_eV": null, "reflectance_percent": {"450 nm": 49, "550 nm": 62, "633 nm": 68, "650 nm": 69}, "permittivity_at_633_nm": {"ε1": -13, "ε2": 20}, "interband_ε2": {"0.5 eV": 36, "0.75 eV": 60, "1 eV": 73, "1.25 eV": 59, "1.5 eV": 42, "2 eV": 19, "3 eV": 8.4, "5 eV": 8.9}, "plasmonic_quality_−ε1/ε2_at_633_nm": 0.63, "colour_CIELAB": {"L*": 83, "a*": 0, "b*": 13, "C*": 13}, "sunlight_absorbed_by_an_opaque_piece_percent": 36, "daylight_through_a_10_nm_film_percent": 27, "width_of_hyperbolic_range_eV": 0.0, "absorption_of_a_small_sphere_in_water_um2_per_um3": {"400 to 700 nm": 21, "700 to 1350 nm": 3.0}, "mean_interband_ε2_from_800_to_2500_nm": 57}, "structure": {"cell": {"a": 3.691, "c": 11.059}, "sites": [["Ni", "1a", 0, 0, 0], ["Ni", "2e", 0, 0.5, 0.5], ["Ni", "2g", 0, 0, 0.3372], ["Ni", "4i", 0, 0.5, 0.1696], ["In", "1c", 0.5, 0.5, 0], ["Sb", "2h", 0.5, 0.5, 0.331]], "relaxed_in": "r²SCAN", "starting_structure": "a calculated one from the Alexandria database"}, "ground_state": {"method": "r²SCAN", "program": "dft", "energy_above_hull_meV_per_atom": 31, "magnetic_order": "none"}, "notes_on_the_results": {"notes": ["The free electrons' plasma energy is 2.45 eV (2.6 across c and 2.1 along c). The plasmon is given for light polarised across c, where the crystal conducts best. That polarisation's ε₁ first rises through zero at 0.32 eV, but with an ε₂ of 43 that is too damped to count as a plasmon. The lowest zero that is sharp, or has little loss, is the plasmon at 16.43 eV.", "Up to 8 eV, the mean ε₂ of the transitions between bands has local peaks of 73 at 1.0 eV and 11 at 3.8 eV. For light polarised across c, the ε₂ of the transitions between bands is already over 1 at 0.3 eV, the lowest energy that is looked at, so no onset is given. A clear window, in which it stays under 1 just above the plasmon, is looked for only where the plasmon lies under 5 eV.", "Between 0.5 and 5 eV, a small sphere of it in water absorbs with its most prominent peak at 3.01 eV, where its cross-section for each volume is 35 μm² per μm³ and ε is −0.71 + 8.2i. By 5 eV that cross-section has risen further, to 52. The sphere's plasmon needs ε₁ near −3.5 and a small ε₂.", "From 4.82 eV to 5.41 eV, ε₁ is negative for one polarisation and positive for another, and that is the widest of several such stretches. But to count as hyperbolic it has to be larger in size than ε₂ in both, and no such range is 0.05 eV wide. Within that stretch it comes nearest at 4.88 eV, where ε is 0.47 + 8.8i across c and −0.59 + 10i along c."]}, "run_times": {"this_property": ["r²SCAN single point with independent-particle optics (12 atoms, 392 k-points, 200 bands, k·p interpolation between the k-points): 3.1 min on 4 vCPUs (AMD EPYC)."]}}